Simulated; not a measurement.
{"film": "amorphous InGaZnO₄ of low density (5.53 g/cm³)", "defect": "one added H", "series": "Added H atoms in amorphous InGaZnO₄ of low density (5.53 g/cm³), from site to site", "method": "Plane-wave PAW DFT in our DFT code, at the one k-point (¼, ¼, ¼) and at the film's own fixed lattice. r²SCAN found the structures, with the middle of a smooth cutoff at 330 eV in the searches and then at 540 eV. HSE06, DD-PBE0 and HISS are single points at those structures, at 510 eV. DD-PBE0 has 1/ε∞ = 0.292 of exact exchange, by the film's calculated ε∞, and HISS is a double range-separated hybrid. An even number of electrons was relaxed without spin, and then tested for a lower magnetic state in r²SCAN, but in the hybrids only at saddles with a narrow gap. \"HSE06, relaxed\" is no single point, but has each structure converged again in HSE06. At each charge DFT relaxed starting structures about the site, and for a full shell that stayed there a learned potential proposed more. The lowest form at the site was taken, which needn't be the lowest in the cell. Where hops were searched, it then settled, step by step, into any lower minimum that it reaches with its electrons kept, either over less than 0.2 eV or, if that minimum is no hop away, by a way no higher than its lowest hop. Values are for the settled form unless they say otherwise. H was searched throughout one sphere, of radius 3.5 Å about an O, so its forms lie at different places. At +1 it's a hydroxyl. At −1 it was searched as H⁻ on metal, and separately as a hydroxyl beside two electrons that metals trap within 4.2 Å of the H, and a level takes the lower of those in each method unless it says otherwise. That second search mostly began by drawing two metals together as the O between them made way. It had no learned potential, hops or settling, so how fast its form arises is unknown, and charge 0 wasn't started from it. A hop moves an O or H by over 1.5 Å to another site, or changes what an H is bonded to. It keeps any trapped electrons at every minimum and saddle on its way, and in r²SCAN has a barrier back of at least 0.15 eV. Its barrier is r²SCAN's highest saddle over the start, with no zero-point energy or correction for images. Where it has several, those within 0.1 eV of that one were tested too, and some lower ones, as where its prefactor is large. Its rate adds the waiting time over any of them that lengthens the wait by a quarter or more in some method. An untested one may still be the slowest. A rate is along that one way, and counts no time in any minimum but the start. A hop's end may fall further. A single hop may be undone, so these aren't the activation energies of diffusion. Climbing-image nudged elastic bands (NEBs) ran towards the likeliest neighbouring minima. A saddle was sought at each hump, and any that converged was relaxed down both sides, until saddles, or NEBs with no hump, joined the two ends, or a few rounds had run. The lowest hops found are given, with each sort of end in turn. Rates are from harmonic transition-state theory with quantum modes and no thermal expansion, times Skodje and Truhlar's tunnelling factor for a parabolic barrier. A prefactor is one saddle's rate divided by exp(−barrier/kT), so it includes the zero-point energy, which the barrier leaves out. Every method's rate has r²SCAN's prefactor, in which any other mode within 15 cm⁻¹ of zero counts as 15. The modes are the whole cell's, at the lower cutoff. Structures and charges are r²SCAN's. In, Ga and Zn count as bonded to O within 2.65, 2.35 and 2.5 Å, and to H within 2.45, 2.2 and 2.25. A bond to O is broken or made if it passes that by 0.15 Å on both sides. Coordinates are in Å from the O, the vacant site, the H or the middle of two H.", "film's_making": "The film is modelled by 8 cubic, periodic and stoichiometric cells of 168 atoms, with no surface and no hydrogen of their own. A learned potential cooled each from a melt, at 10 K/ps from 1,900 to 700 K, in a swollen box that it then released, which left it less dense, with wider voids. r²SCAN relaxed the cells to zero pressure, though a cube keeps a shear stress of about 1 GPa, and aged them: it put a vacancy (neutral, and +2) or a proton at each O, or a hydride beside each metal atom, relaxed, undid that and relaxed again, and kept any form that was over 0.04 eV lower with no O–O or metal–metal bond. A wider search can still find lower ones. A sputtered or ALD film isn't made so, and its structure may differ.", "known_errors": "At 34 sites r²SCAN's search was repeated with twice the effort and another seed. Of their 50 lowest barriers, 37 stayed within 0.05 eV. The rest moved by a median of 24%, and three several-fold, mostly as the defect began in another form. At the full cutoff and with opposite finite differences, 12 hops' r²SCAN prefactors moved by 0.08 of a decade (root mean square; 20%), but the harmonic approximation itself wasn't tested. Converged again in cells eight times as large, in r²SCAN at the lower cutoff, 61 barriers moved by 0.10 eV (root mean square; 12% of their mean), and most where the defect rearranges the film widely. Nine more had saddles whose filled level lay over r²SCAN's conduction edge or within 0.3 eV of it, and at least four of those ionised. Even with their electrons kept at the defect, the nine fell by 25% on average (17% in HSE06 at those structures), and two by over 75%. At the same structures, 31 r²SCAN barriers differed in VASP by 0.05 eV (root mean square; 6%). Against the RPA at the same structures, 36 barriers of defects with H were on average 12% lower in r²SCAN, and 7 to 8% in HSE06 and DD-PBE0, while HISS's scattered by 12%. For 24 of bare vacancies, the root mean square difference was 5% in HSE06 and DD-PBE0, 10% in r²SCAN and 14% in HISS. ", "lab_check": "We found no measurement of single hops in a film, or of H⁻'s, so only H⁺'s long-range diffusion was tested. For H⁺ in crystalline In₂O₃, HSE06's diffusivity at 450 °C was 6 times the measured one, within our bar of 30 times, but its activation energy was 44% (0.21 eV) too high, which misses our bar of 25%. In amorphous InGaZnO₄, HSE06's diffusivity (a geometric mean of eight cells) was off from four measured ones by a factor of 12 (from the logarithms' root mean square), within the bar of 30, being about 12 times too low at 100 °C and 19 times too high at 400. Its activation energy was 54% (0.44 eV) over the slope through those four, which misses the bar of 25%, and the other methods' were 46 to 68% over. The search was widened after the first comparison, in which HSE06 had a factor of 14 and 61%. The four are from one study, by way of a later paper's figure, of films rich in H whose ratio we took to be 1:1:1, and don't lie on one line: deuterium's slope up to 200 °C is 0.89 eV, and H's from 300 °C is 1.29. In crystalline ZnO, where we set no bar as measured slopes disagree, HSE06's diffusivity at 300 °C was about 85 times two measured ones, which traps may lower. Models of films' anneals and transistors' drift that were built on like calculations have missed their tests against measurements.", "cell": {"atoms": "In24 Ga24 Zn24 O96", "side_Å": 13.11, "film's_density_g/cm³": 5.53}, "site": "cell 1, site 158, an O that was chosen at random, apart from its cell's others", "charges": [{"charge": "+1", "start": {"hydrogen_is": "a hydroxyl", "hydrogen": [{"nearest_O_Å": 0.965, "next_O_Å": 2.54, "between_those_O_Å": 3.12, "nearest_O's_metals": "In at 2.19 Å (6 O), In at 2.20 Å (6 O)", "Bader_charge_e": 0.58}]}, "search": "15 relaxations at neighbouring places, 44 NEBs and 49 saddles", "hops": [{"hop": "the proton moves to another O", "saddles_on_the_way": 1, "H_moves_Å": [3.56], "film's_change": {"furthest_move": "O by 1.50 Å", "move_over_0.5_Å": "3 O and 1 Ga", "bonds_broken": "2 In–O and 1 Ga–O", "bonds_made": "1 In–O and 1 Ga–O"}, "saddle": {"its_unstable_mode_moves_most": "H", "hydrogen": [{"nearest_O_Å": 1.22, "next_O_Å": 1.26, "between_those_O_Å": 2.46, "nearest_O's_metals": "Ga at 1.91 Å (4 O), In at 2.15 Å (6 O)", "Bader_charge_e": 0.62}], "atoms_within_3.5_Å_of_the_moving_H_xyz": "H 0.00 0.00 0.00; O 0.64 -1.02 -0.16; O -0.93 0.84 0.11; Ga -0.85 -1.61 -1.20; Ga -1.39 0.73 1.88; O -1.18 -0.17 -2.34; O -0.85 -1.04 2.38; Ga -2.15 1.23 -1.31; In 1.06 -2.31 1.51; O -2.41 -1.99 -0.35", "imaginary_wavenumber_cm⁻¹": 1052}, "end": {"hydrogen_is": "a hydroxyl", "hydrogen": [{"nearest_O_Å": 0.971, "next_O_Å": 2.25, "between_those_O_Å": 3.02, "nearest_O's_metals": "Ga at 1.88 Å (4 O), Ga at 1.95 Å (5 O)", "Bader_charge_e": 0.61}]}, "end_over_the_start_eV": {"r²SCAN": 0.3, "HSE06": 0.31, "DD-PBE0": 0.3, "HISS": 0.26, "HSE06, relaxed": 0.34}, "barrier_eV": {"r²SCAN": 0.71, "HSE06": 0.73, "DD-PBE0": 0.75, "HISS": 0.76, "HSE06, relaxed": 0.75}, "barrier's_range_across_methods": {"eV": 0.05, "percent_of_their_mean": 7}, "repeats": [{"method": "r²SCAN in VASP 6.6.1, with its usual PAW potentials (In_d, Ga_d, Zn, O and H), at 600 eV and at the same k-point and structures. Where a filled level lies within 0.5 eV of the conduction edge, the lower of a singlet and a triplet is taken. A charged cell's PBEsol start warns of BRMIX, as it begins from neutral atoms.", "barrier_eV": 0.68}], "zero-point_change_eV": -0.12, "rates": {"100 °C": {"prefactor_THz": 1600.0, "log10_of_the_rate_per_second": {"r²SCAN": 5.6, "HSE06": 5.3, "DD-PBE0": 5.0, "HISS": 4.9, "HSE06, relaxed": 5.0}, "range_in_decades": 0.7, "H's_rate_over_D's": 5.5}, "250 °C": {"prefactor_THz": 390.0, "log10_of_the_rate_per_second": {"r²SCAN": 7.8, "HSE06": 7.5, "DD-PBE0": 7.4, "HISS": 7.2, "HSE06, relaxed": 7.3}, "range_in_decades": 0.5, "H's_rate_over_D's": 3.3}, "400 °C": {"prefactor_THz": 200.0, "log10_of_the_rate_per_second": {"r²SCAN": 9.0, "HSE06": 8.8, "DD-PBE0": 8.7, "HISS": 8.6, "HSE06, relaxed": 8.7}, "range_in_decades": 0.4, "H's_rate_over_D's": 2.5}}}, {"hop": "the proton moves to another O", "saddles_on_the_way": 2, "H_moves_Å": [2.84], "film's_change": {"furthest_move": "O by 1.39 Å", "move_over_0.5_Å": "5 O", "bonds_broken": "4 In–O", "bonds_made": "1 In–O and 1 Ga–O"}, "saddle": {"its_unstable_mode_moves_most": "H", "hydrogen": [{"nearest_O_Å": 0.971, "next_O_Å": 2.49, "between_those_O_Å": 2.95, "nearest_O's_metals": "Ga at 1.91 Å (4 O), Ga at 1.94 Å (4 O)", "Bader_charge_e": 0.61}], "atoms_within_3.5_Å_of_the_moving_H_xyz": "H 0.00 0.00 0.00; O -0.09 -0.92 0.31; Ga 0.32 -1.89 -1.32; Ga -1.08 -0.84 1.93; O 2.33 0.76 0.40; O -1.78 0.30 -1.93; O 1.16 -0.68 -2.36; O -0.92 0.92 2.47; In 2.66 0.59 -1.68; In -2.96 -1.00 -0.88; O -2.80 -1.01 1.32; O -1.34 -2.40 -1.90; Zn 0.95 1.25 2.95; Ga 2.96 -0.63 1.44", "imaginary_wavenumber_cm⁻¹": 261}, "end": {"hydrogen_is": "a hydroxyl", "hydrogen": [{"nearest_O_Å": 0.998, "next_O_Å": 1.75, "between_those_O_Å": 2.73, "nearest_O's_metals": "Ga at 1.90 Å (4 O), Ga at 1.92 Å (4 O)", "Bader_charge_e": 0.63}]}, "end_over_the_start_eV": {"r²SCAN": 0.42, "HSE06": 0.43, "DD-PBE0": 0.45, "HISS": 0.49, "HSE06, relaxed": 0.46}, "barrier_eV": {"r²SCAN": 1.25, "HSE06": 1.26, "DD-PBE0": 1.29, "HISS": 1.34, "HSE06, relaxed": 1.29}, "barrier's_range_across_methods": {"eV": 0.09, "percent_of_their_mean": 7}, "zero-point_change_eV": -0.02, "other_saddles_that_slow_it": [{"over_r²SCAN's_highest_eV": {"r²SCAN": -0.06, "HSE06": -0.07, "DD-PBE0": -0.06, "HISS": -0.05}, "imaginary_wavenumber_cm⁻¹": 82, "zero-point_change_eV": -0.02, "prefactor_THz": {"100 °C": 2.6, "250 °C": 2.2, "400 °C": 2.0}}], "rates": {"100 °C": {"prefactor_THz": 10.0, "log10_of_the_rate_per_second": {"r²SCAN": -4.1, "HSE06": -4.2, "DD-PBE0": -4.6, "HISS": -5.4, "HSE06, relaxed": -4.5}, "range_in_decades": 1.3, "H's_rate_over_D's": 1.2}, "250 °C": {"prefactor_THz": 10.0, "log10_of_the_rate_per_second": {"r²SCAN": 0.6, "HSE06": 0.6, "DD-PBE0": 0.2, "HISS": -0.3, "HSE06, relaxed": 0.3}, "range_in_decades": 0.9, "H's_rate_over_D's": 1.2}, "400 °C": {"prefactor_THz": 10.0, "log10_of_the_rate_per_second": {"r²SCAN": 3.2, "HSE06": 3.2, "DD-PBE0": 2.9, "HISS": 2.5, "HSE06, relaxed": 3.0}, "range_in_decades": 0.7, "H's_rate_over_D's": 1.2}}, "notes": ["Its rates, and H's over D's (in r²SCAN), count the other saddle given too, while the barrier and the prefactor beside them are those of r²SCAN's highest alone. A height over it is from single points at both saddles, as the search left them, with spin tested only at a narrow gap. Relaxed HSE06 takes HSE06's."]}, {"hop": "the proton moves to another O", "saddles_on_the_way": 1, "H_moves_Å": [1.8], "film's_change": {"furthest_move": "O by 1.42 Å", "move_over_0.5_Å": "3 O", "bonds_broken": "2 In–O and 1 Zn–O", "bonds_made": "1 In–O, 1 Ga–O and 1 Zn–O"}, "saddle": {"its_unstable_mode_moves_most": "O", "hydrogen": [{"nearest_O_Å": 0.98, "next_O_Å": 2.31, "between_those_O_Å": 3.16, "nearest_O's_metals": "Ga at 1.92 Å (4 O), In at 2.19 Å (5 O), In at 2.63 Å (6 O)", "Bader_charge_e": 0.61}], "moving_O's_metals": "In at 2.04 Å (5 O), In at 2.09 Å (6 O)", "atoms_within_3.5_Å_of_the_moving_O_xyz": "O 0.00 0.00 0.00; In -0.58 -1.34 1.42; In 0.28 -1.22 -1.67; H 2.30 -0.14 -0.08; O -1.83 -1.53 -1.37; O 0.85 -2.70 -0.03; Ga -2.86 -0.13 -0.89; O 1.47 -1.50 2.34; O 3.07 -0.75 -0.03; Ga 2.35 -2.24 0.94; O -3.10 1.61 -0.03; O 2.10 -0.59 -2.74", "imaginary_wavenumber_cm⁻¹": 97}, "end": {"hydrogen_is": "a hydroxyl", "hydrogen": [{"nearest_O_Å": 0.971, "next_O_Å": 2.19, "between_those_O_Å": 2.77, "nearest_O's_metals": "Ga at 1.91 Å (4 O), In at 2.24 Å (5 O), In at 2.55 Å (6 O)", "Bader_charge_e": 0.6}]}, "end_over_the_start_eV": {"r²SCAN": 0.42, "HSE06": 0.42, "DD-PBE0": 0.43, "HISS": 0.44, "HSE06, relaxed": 0.43}, "barrier_eV": {"r²SCAN": 1.33, "HSE06": 1.31, "DD-PBE0": 1.32, "HISS": 1.33, "HSE06, relaxed": 1.34}, "barrier's_range_across_methods": {"eV": 0.03, "percent_of_their_mean": 2}, "zero-point_change_eV": 0.01, "rates": {"100 °C": {"prefactor_THz": 3.0, "log10_of_the_rate_per_second": {"r²SCAN": -5.5, "HSE06": -5.1, "DD-PBE0": -5.4, "HISS": -5.5, "HSE06, relaxed": -5.6}, "range_in_decades": 0.4, "H's_rate_over_D's": 1.0}, "250 °C": {"prefactor_THz": 3.2, "log10_of_the_rate_per_second": {"r²SCAN": -0.3, "HSE06": -0.1, "DD-PBE0": -0.2, "HISS": -0.3, "HSE06, relaxed": -0.4}, "range_in_decades": 0.3, "H's_rate_over_D's": 1.0}, "400 °C": {"prefactor_THz": 3.3, "log10_of_the_rate_per_second": {"r²SCAN": 2.5, "HSE06": 2.7, "DD-PBE0": 2.6, "HISS": 2.5, "HSE06, relaxed": 2.5}, "range_in_decades": 0.2, "H's_rate_over_D's": 1.0}}}]}, {"charge": "−1", "start": {"hydrogen_is": "H on metal", "hydrogen": [{"nearest_O_Å": 2.615, "its_metals": "Zn at 1.75 Å (4 O), In at 1.95 Å (5 O)", "Bader_charge_e": -0.47}]}, "search": "62 relaxations at neighbouring places, 23 NEBs and 28 saddles", "ionising": "It can give electrons to the conduction band, as it becomes a hydroxyl. In r²SCAN the lowest such way found has its top 1.76 eV over the start. That is only an upper bound, and has no rate, since the band lies well over its true edge at this k-point.", "hops": [{"hop": "H moves among the metals", "saddles_on_the_way": 1, "H_moves_Å": [2.94], "film's_change": {"furthest_move": "In by 0.86 Å", "move_over_0.5_Å": "1 In and 4 O", "bonds_broken": "2 In–O", "bonds_made": "1 In–O and 1 Ga–O"}, "saddle": {"its_unstable_mode_moves_most": "H", "hydrogen": [{"nearest_O_Å": 2.238, "its_metals": "Ga at 1.76 Å (4 O), Zn at 1.94 Å (4 O)", "Bader_charge_e": -0.45}], "atoms_within_3.5_Å_of_the_moving_H_xyz": "H 0.00 0.00 0.00; Ga 0.33 -0.79 1.53; Zn 0.07 -1.74 -0.86; O -1.23 -1.70 0.77; O 1.84 0.37 1.53; O 2.02 -0.90 -1.15; Ga 2.60 0.54 -0.13; Zn -2.60 -0.31 0.48; O 2.03 2.16 -0.75; O -2.54 1.63 0.78; O 1.40 -2.34 1.59; O 0.10 -1.82 -2.83; O -0.14 -0.52 3.32", "imaginary_wavenumber_cm⁻¹": 100}, "end": {"hydrogen_is": "H on metal", "hydrogen": [{"nearest_O_Å": 2.486, "its_metals": "Ga at 1.64 Å (4 O)", "Bader_charge_e": -0.46}]}, "end_over_the_start_eV": {"r²SCAN": 0.62, "HSE06": 0.65, "DD-PBE0": 0.65, "HISS": 0.69, "HSE06, relaxed": 0.65}, "barrier_eV": {"r²SCAN": 0.91, "HSE06": 0.94, "DD-PBE0": 0.94, "HISS": 1.0, "HSE06, relaxed": 0.94}, "barrier's_range_across_methods": {"eV": 0.09, "percent_of_their_mean": 10}, "repeats": [{"method": "r²SCAN in VASP 6.6.1, with its usual PAW potentials (In_d, Ga_d, Zn, O and H), at 600 eV and at the same k-point and structures. Where a filled level lies within 0.5 eV of the conduction edge, the lower of a singlet and a triplet is taken. A charged cell's PBEsol start warns of BRMIX, as it begins from neutral atoms.", "barrier_eV": 0.88}], "zero-point_change_eV": -0.01, "rates": {"100 °C": {"prefactor_THz": 2.2, "log10_of_the_rate_per_second": {"r²SCAN": 0.1, "HSE06": -0.3, "DD-PBE0": -0.3, "HISS": -1.2, "HSE06, relaxed": -0.4}, "range_in_decades": 1.2, "H's_rate_over_D's": 1.0}, "250 °C": {"prefactor_THz": 2.2, "log10_of_the_rate_per_second": {"r²SCAN": 3.6, "HSE06": 3.3, "DD-PBE0": 3.3, "HISS": 2.7, "HSE06, relaxed": 3.3}, "range_in_decades": 0.9, "H's_rate_over_D's": 1.0}, "400 °C": {"prefactor_THz": 2.1, "log10_of_the_rate_per_second": {"r²SCAN": 5.5, "HSE06": 5.3, "DD-PBE0": 5.3, "HISS": 4.8, "HSE06, relaxed": 5.3}, "range_in_decades": 0.7, "H's_rate_over_D's": 1.0}}}, {"hop": "H moves among the metals", "saddles_on_the_way": 2, "H_moves_Å": [3.98], "film's_change": {"furthest_move": "In by 0.99 Å", "move_over_0.5_Å": "1 In, 2 O and 1 Zn", "bonds_broken": "1 In–O", "bonds_made": "1 In–O, 1 Ga–O and 1 Zn–O"}, "saddle": {"its_unstable_mode_moves_most": "H", "hydrogen": [{"nearest_O_Å": 2.389, "its_metals": "Zn at 1.61 Å (4 O)", "Bader_charge_e": -0.37}], "atoms_within_3.5_Å_of_the_moving_H_xyz": "H 0.00 0.00 0.00; Zn 0.03 1.42 0.77; O 1.90 0.36 1.40; O -0.88 2.04 -1.00; O -0.45 -1.93 1.80; Zn 2.67 -0.04 -0.35; Zn 1.39 -1.42 2.10; O -1.01 0.91 2.68; Ga -1.63 -0.82 2.62", "imaginary_wavenumber_cm⁻¹": 221}, "end": {"hydrogen_is": "H on metal", "hydrogen": [{"nearest_O_Å": 2.359, "its_metals": "Zn at 1.91 Å (4 O), In at 1.93 Å (4 O)", "Bader_charge_e": -0.45}]}, "end_over_the_start_eV": {"r²SCAN": 0.74, "HSE06": 0.76, "DD-PBE0": 0.77, "HISS": 0.87, "HSE06, relaxed": 0.75}, "barrier_eV": {"r²SCAN": 1.26, "HSE06": 1.32, "DD-PBE0": 1.33, "HISS": 1.4, "HSE06, relaxed": 1.32}, "barrier's_range_across_methods": {"eV": 0.14, "percent_of_their_mean": 10}, "zero-point_change_eV": -0.02, "rates": {"100 °C": {"prefactor_THz": 5.6, "log10_of_the_rate_per_second": {"HSE06": -5.1, "DD-PBE0": -5.2, "HISS": -6.1, "HSE06, relaxed": -5.0}, "range_in_decades": 1.1, "H's_rate_over_D's": 1.3}, "250 °C": {"prefactor_THz": 5.6, "log10_of_the_rate_per_second": {"HSE06": 0.0, "DD-PBE0": 0.0, "HISS": -0.7, "HSE06, relaxed": 0.1}, "range_in_decades": 0.8, "H's_rate_over_D's": 1.2}, "400 °C": {"prefactor_THz": 5.6, "log10_of_the_rate_per_second": {"HSE06": 2.9, "DD-PBE0": 2.8, "HISS": 2.3, "HSE06, relaxed": 2.9}, "range_in_decades": 0.6, "H's_rate_over_D's": 1.2}}, "notes": ["At the saddle, in r²SCAN, the highest filled level lies over the conduction edge or within 0.3 eV of it, so in a larger cell the band may take its electrons."]}]}], "note_on_the_runs": "A run of rough relaxations has up to four, with the time of all and the steps of the longest.", "run_times": ["rough r²SCAN relaxations of a search, in our DFT code, 21 runs (169 atoms): 112 to 610 s each on 8 vCPUs (AMD EPYC).", "rough r²SCAN bands, with their saddles and descents, in our DFT code, 67 runs (169 atoms): 170 to 3,405 s each on 8 vCPUs (AMD EPYC, Intel Xeon).", "r²SCAN saddle search and single point, in our DFT code, 6 runs (169 atoms): 236 to 660 s each on 8 vCPUs (AMD EPYC).", "single points in HSE06, DD-PBE0, HISS, with the search for lower states, in our DFT code, 10 runs (169 atoms): 39 to 98 s each on one H200.", "HSE06 saddle search and single point, in our DFT code, 5 runs (169 atoms): 29 to 40 s each on one H200.", "r²SCAN relaxation and single point, in our DFT code, 5 runs (169 atoms): 270 to 553 s each on 8 vCPUs (AMD EPYC).", "HSE06 relaxation and single point, in our DFT code, 5 runs (169 atoms): 24 to 31 s each on one H200.", "the whole cell's rough r²SCAN force constants, by finite differences, in our DFT code, 7 runs (169 atoms): 176 to 226 s each on one H200.", "the whole cell's rough r²SCAN force constants, by finite differences, in our DFT code (169 atoms): 194 s on one H100.", "single points in r²SCAN, HSE06, DD-PBE0, HISS, with the search for lower states, in our DFT code, 2 runs (169 atoms): 43 to 57 s each on one H100."]}